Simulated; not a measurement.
{"formula": "PtS2", "space_group": "Pbca", "property": "phonon spectrum", "method": {"name": "harmonic phonons by finite displacements in r²SCAN+rVV10", "program": "Our DFT code for the forces and phonopy 4.13 for the interpolation, with our own scripts for the force constants and sums", "known_error": "In our tests of r²SCAN, 11 of 136 crystals with a measured structure had an imaginary mode, and in 7 crystals whose lowest mode was at 20i to 73i cm⁻¹, VASP's lay within 9 cm⁻¹ of it."}, "notes": ["The LO–TO splitting is from Born charges and ε∞ found by perturbation theory in our DFT code with r²SCAN.", "The zone's boundary is listed only where a wave doubles the cell.", "A negative frequency is an imaginary one.", "Wavevectors q are in the reciprocal axes of the conventional cell.", "The values leave out spin–orbit coupling.", "The remaining notes are on the crystal's structure and ground state.", "The gap in r²SCAN+rVV10 is typically 20 to 30% too narrow, by our tests."], "caution": "Some of these results are doubtful; see the notes after them.", "structure": {"cell": {"a": 5.435, "b": 5.52, "c": 7.985}, "sites": [["Pt", "4a", 0, 0, 0], ["S", "8c", 0.1072, 0.113, 0.4206]], "relaxed_in": "r²SCAN+rVV10", "starting_structure": "a calculated one from the Alexandria database"}, "values": {"has_imaginary_modes": null, "highest_frequency_cm-1": 464, "optical_frequencies_at_gamma_cm-1": [-7, 13, 48, 89, 89, 145, 146, 148, 148, 190, 193, 217, 231, 273, 274, 276, 281, 319, 319, 321, 323, 341, 344, 358, 360, 386, 387, 426, 426, 429, 432, 458, 459], "frequencies_at_zone_boundary_cm-1": {"q = (0, 0, 1/2)": [-3, -3, 10, 10, 38, 38, 89, 89, 145, 145, 148, 148, 192, 192, 224, 224, 274, 274, 278, 278, 320, 320, 321, 321, 342, 342, 359, 359, 386, 386, 426, 426, 431, 431, 458, 458], "q = (1/2, 0, 0)": [40, 40, 50, 50, 99, 99, 100, 100, 140, 140, 142, 142, 172, 172, 182, 182, 295, 295, 296, 296, 305, 305, 308, 308, 361, 361, 363, 363, 392, 392, 396, 396, 460, 460, 462, 462], "q = (0, 1/2, 0)": [44, 44, 57, 57, 99, 99, 99, 99, 138, 138, 142, 142, 173, 173, 184, 184, 283, 283, 288, 288, 306, 306, 309, 309, 375, 375, 377, 377, 397, 397, 398, 398, 452, 452, 455, 455], "q = (1/2, 0, 1/2)": [46, 46, 46, 46, 100, 100, 100, 100, 141, 141, 141, 141, 178, 178, 178, 178, 296, 296, 296, 296, 306, 306, 306, 306, 362, 362, 362, 362, 394, 394, 394, 394, 461, 461, 461, 461], "q = (0, 1/2, 1/2)": [52, 52, 52, 52, 99, 99, 99, 99, 140, 140, 140, 140, 179, 179, 179, 179, 286, 286, 286, 286, 307, 307, 307, 307, 376, 376, 376, 376, 397, 397, 397, 397, 454, 454, 454, 454], "q = (1/2, 1/2, 1/2)": [60, 60, 60, 60, 125, 125, 125, 125, 127, 127, 127, 127, 159, 159, 159, 159, 284, 284, 284, 284, 322, 322, 322, 322, 385, 385, 385, 385, 393, 393, 393, 393, 461, 461, 461, 461], "q = (1/2, 1/2, 0)": [60, 60, 60, 60, 124, 124, 124, 124, 127, 127, 127, 127, 159, 159, 159, 159, 284, 284, 284, 284, 323, 323, 323, 323, 385, 385, 385, 385, 393, 393, 393, 393, 461, 461, 461, 461]}, "dispersion_cm-1": {"(ζ, 0, 0)": {"ζ = 0": [-7, 0, 0, 0, 13, 48, 89, 89, 145, 146, 148, 148, 190, 194, 217, 231, 273, 274, 276, 281, 319, 321, 323, 323, 341, 344, 358, 360, 386, 387, 426, 427, 429, 432, 458, 459], "ζ = 1/4*": [14, 46, 51, 52, 64, 68, 91, 92, 137, 138, 150, 151, 179, 180, 194, 208, 284, 286, 287, 289, 314, 314, 316, 318, 346, 349, 362, 363, 384, 386, 416, 418, 442, 445, 463, 463], "ζ = 1/2": [40, 40, 50, 50, 99, 99, 100, 100, 140, 140, 142, 142, 172, 172, 182, 182, 295, 295, 296, 296, 305, 305, 308, 308, 361, 361, 363, 363, 392, 392, 396, 396, 460, 460, 462, 462]}, "(0, ζ, 0)": {"ζ = 0": [-7, 0, 0, 0, 13, 48, 89, 89, 145, 146, 148, 148, 190, 193, 217, 233, 273, 274, 276, 281, 319, 321, 323, 323, 342, 344, 358, 360, 386, 387, 426, 427, 429, 432, 458, 459], "ζ = 1/4*": [11, 48, 51, 54, 79, 80, 86, 90, 134, 135, 151, 152, 172, 179, 198, 212, 277, 283, 286, 287, 308, 311, 315, 319, 352, 356, 365, 367, 388, 388, 426, 427, 440, 444, 452, 453], "ζ = 1/2": [44, 44, 57, 57, 99, 99, 99, 99, 138, 138, 142, 142, 173, 173, 184, 184, 283, 283, 288, 288, 306, 306, 309, 309, 375, 375, 377, 377, 397, 397, 398, 398, 452, 452, 455, 455]}, "(0, 0, ζ)": {"ζ = 0": [-7, 0, 0, 0, 13, 48, 89, 89, 145, 146, 148, 148, 190, 193, 217, 231, 273, 274, 276, 281, 319, 319, 321, 323, 341, 344, 358, 360, 386, 387, 426, 427, 429, 432, 458, 459], "ζ = 1/4": [-6, 1, 6, 13, 22, 46, 89, 89, 145, 146, 148, 148, 191, 193, 219, 229, 273, 275, 275, 280, 319, 320, 320, 322, 341, 344, 358, 360, 386, 387, 426, 426, 429, 432, 458, 459], "ζ = 1/2": [-3, -3, 10, 10, 38, 38, 89, 89, 145, 145, 148, 148, 192, 192, 224, 224, 274, 274, 278, 278, 320, 320, 321, 321, 342, 342, 359, 359, 386, 386, 426, 426, 431, 431, 458, 458]}}, "density_of_states": {"bin_width_cm-1": 25, "percent_of_modes": [1, 5, 7, 4, 5, 9, 9, 4, 1, 0, 0, 11, 11, 1, 7, 9, 4, 3, 9], "percent_imaginary": "<0.1"}, "mean_frequency_cm-1": null, "zero_point_energy_meV_per_atom": null, "vibrational_entropy_J_per_K_mol_atoms": null, "isochoric_heat_capacity_J_per_K_mol_atoms": null}, "measured": ["Measured on PtS2 (P-3m1): highest zone-centre phonon 343 cm⁻¹ (film, Raman)."], "ground_state": {"method": "r²SCAN+rVV10", "program": "our DFT code", "energy_above_hull_meV_per_atom": 76, "magnetic_order": "none"}, "notes_on_the_results": {"notes": ["The force constants are from frozen waves at 8 distinct wavevectors, on a superlattice that is at least 10 Å across. One more wave was calculated, where the interpolation was imaginary.", "It isn't settled whether any mode is imaginary. The lowest calculated mode is 7i cm⁻¹ at Γ. That mode's stiffness is within the calculation's noise of zero. It has 76% of its kinetic energy on Pt and 24% on S, and moves the atoms mostly along b.", "The optical frequencies at Γ are without the shift of the longitudinal modes, which takes none above the highest.", "The sums over the modes don't count as values, since they need every mode to be real, which is in doubt. With every imaginary mode taken as a real one of the same size, the sums over the zone give a mean frequency of 254 cm⁻¹, a zero-point energy of 47.2 meV per atom, and at 298 K an entropy of 27.0 and a heat capacity of 21.5 J/(K·mol of atoms). The lowest gap in the spectrum runs from 233 to 273 cm⁻¹.", "The dispersion's lines are in the reciprocal axes of the conventional cell, and run from Γ up to the wave that doubles the primitive cell. A point with * is interpolated, which is least sure for the lowest branches, and can make a real mode imaginary. At ζ = 0 the longitudinal modes have their shift for that direction. Here the interpolation may well make the lowest modes too soft.", "The remaining notes are on the crystal's structure and ground state.", "The crystal lies 76 meV per atom above another structure of this formula, a measured one (COD 1541044) in space group P-3m1."]}, "run_times": {"this_property": ["Our DFT code, r²SCAN+rVV10 single point, 2 runs (12 atoms): 17 s (128 k-points) and 22 s (120 k-points) on 4 vCPUs (Intel Xeon).", "Our DFT code, r²SCAN+rVV10 single point, 53 runs: from 6 s (12 atoms, 128 k-points) to 34 s (48 atoms, 30 k-points) on 16 vCPUs, summing to 14 min.", "Our DFT code, r²SCAN DFPT permittivity and Born charges with their ground state (12 atoms, 96 k-points, further k-points of its own for the field's response): 37 s on 16 vCPUs (Intel Xeon).", "phonopy, phonon spectrum and thermal properties from given force constants (12 atoms): 2 s on 4 vCPUs (AMD EPYC).", "phonopy, phonon density of states from given force constants (12 atoms): 2 s on 4 vCPUs (AMD EPYC).", "phonopy, phonon dispersion from given force constants (12 atoms): 2 s on 4 vCPUs (AMD EPYC).", "Together these used 4.1 vCPU-hours."]}}